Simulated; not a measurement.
{"formula": "As2Se3", "space_group": "C2/m", "property": "point defect", "of": {"defect": "Se vacancy", "site": ["Se", "4i", 0.4665, 0, 0.7111]}, "method": {"name": "DD-RSH-CAM supercell at one k-point, with the atoms relaxed from where r²SCAN+rVV10 left them after a search in PBEsol, and corrected for its size, with r²SCAN+rVV10's changes of energy in a larger supercell of 100 atoms", "program": "VASP 6.6.1, with our DFT code for the band gap and the permittivities, and pydefect 0.10.1 for the correction", "known_error": "Seven anion vacancies' levels were 0.2 eV from measured ones on average; those tests had no larger supercell and no relaxation in the hybrid."}, "notes": ["An element's sites are numbered in the order in which the structure lists them.", "The remaining notes are on the crystal's structure and ground state.", "The measured crystal that matches it was made under high pressure, and may be only metastable at normal pressure.", "A real form can lie above another if it is made at high pressure or temperature. DFT can also misrank two forms, as r²SCAN puts rutile above anatase, and hcp Co above bcc."], "caution": "Some of these results are doubtful; see the notes after them.", "structure": {"cell": {"a": 13.679, "b": 3.734, "c": 9.503, "beta": 94.74}, "sites": [["As", "4i", 0.1154, 0, 0.4328], ["As", "4i", 0.2955, 0, 0.8623], ["Se", "4i", 0.1309, 0, 0.9661], ["Se", "4i", 0.2728, 0, 0.3346], ["Se", "4i", 0.4665, 0, 0.7111]], "relaxed_in": "r²SCAN+rVV10", "starting_structure": "a measured one from the Crystallography Open Database"}, "values": {"host_band_gap_eV": 0.91, "stable_charges": [2, 0], "further_charges_may_be_stable": true, "transition_levels": [{"charges": "+2/0", "above_valence_band_eV": 0.62, "below_conduction_band_eV": 0.28}]}, "ground_state": {"method": "r²SCAN+rVV10", "program": "our DFT code", "energy_above_hull_meV_per_atom": 14, "magnetic_order": "none"}, "notes_on_the_results": {"notes": ["Charges from +2 to 0 were calculated, in a supercell of 50 atoms whose images lie 9.5 Å apart. There, at one mean-value k-point, away from Γ, VASP relaxed 21 defect structures with PBEsol, and then, with r²SCAN+rVV10, the best at each charge that the defect held. A relaxation stops, often at its first step in the second functional, once it is predicted to gain under 4 meV more in the first or 8 meV in the second, and that gain is counted. One that runs out of steps may have up to 50 meV left. The size correction (after Kumagai and Oba) uses a static permittivity of 13 to 99 by axis. Each of three sites of Se had its own search through the charges. The numbers here are for the site Se3, on which the defect costs least in r²SCAN+rVV10, to within 0.1 eV, in mid-gap.", "VASP then relaxed the perfect cell and three of the defect's structures in DD-RSH-CAM, on the same lattice but without dispersion forces. The perfect cell's atoms moved by up to 0.05 Å, which gained 0.19 eV, and the defect's structures were given the same moves beforehand. The valence-band top is the perfect cell's highest level, moved by r²SCAN's step from its k-point to the true top. The gap of 0.91 eV is DD-RSH-CAM's by our DFT code on r²SCAN's structure, less the 0.06 eV by which relaxing narrowed it at the cell's k-point. DD-RSH-CAM's share of exact exchange falls from 100% at short range to 6% at long range, which is the inverse of the crystal's electronic permittivity, and is half way between at 0.4 Å.", "With r²SCAN+rVV10, VASP also relaxed the states that are stable or nearly so in a larger supercell, of 100 atoms whose images lie 13.7 Å apart, and corrected them likewise. That changed their energies by +0.10 eV at +2, +0.05 eV at +1 and +0.14 eV at 0. DD-RSH-CAM wasn't run in that cell, and its energies at those charges are given the same changes.", "As the Fermi level rises through the gap, the defect's charge seems to go from +2 to 0. (+2/0) lies 0.62 eV above the valence-band top and 0.28 eV below the conduction-band bottom. It takes more than one electron at once (negative U), and there the charge +1 lies 0.20 eV higher. No negative state was found to be stable in the gap.", "Counting from the valence-band top, the study from r²SCAN+rVV10's energies, in HSE06's gap of 1.1 eV, has (+2/0) at 0.52 eV. That puts (+2/0) 0.54 eV below HSE06's conduction-band bottom.", "At a charge of +2, its 3 nearest As (at first 2.51 to 2.82 Å away) move by up to 0.6 Å outwards and 0.2 Å inwards. At a charge of 0, its 3 nearest As (at first 2.51 to 2.82 Å away) move by up to 0.6 Å outwards and 0.7 Å inwards.", "The defect's own relaxation in DD-RSH-CAM gained 0.07 eV at +2, 0.05 eV at +1 and 0.05 eV at 0.", "The following capture's numbers are only for information, and aren't settled, since one of its two states isn't counted as stable. At a charge of +1 the defect can capture an electron from the conduction-band bottom, which frees 0.48 eV. The atoms then move, by 10.0 amu^½ Å in mass-weighted distance, and give 0.52 eV to phonons, which is more than that, so it gives off no light. Of that relaxation, 0.05 eV is the correction for the cell's size, mostly for the ions' polarisation beyond it. The motion and its forces are only those within the cell. By the forces that set off that motion, the phonons' mean energy is 10 meV, and so the Huang–Rhys factor is 55. The two states' parabolas cross 0.00 eV up, which is the classical barrier to capture without light. Any error in DD-RSH-CAM's gap passes into these energies. This capture is at the level (+1/0), 0.43 eV above the valence-band top and 0.48 eV below the conduction-band bottom. That isn't among the levels above, since the state at a charge of +1 misses being stable by 0.20 eV where it comes nearest. In that state, with one unpaired electron and 55% of the atoms' spin on one As, its 3 nearest As (at first 2.51 to 2.82 Å away) move by up to 0.6 Å outwards and 0.2 Å inwards.", "No run was made at a negative charge, since the search stops where PBEsol shows no level of the defect's own for more electrons, so such a state isn't ruled out.", "The levels on the other sites are only for information, and are from r²SCAN+rVV10's energies in the first supercell, counted from HSE06's valence-band top. On Se1 it costs 0.04 eV less in mid-gap, and has (+2/0) at 0.52 eV. On Se2 it costs 0.05 eV more in mid-gap, and has (+2/+1) at 0.36 eV; (+1/0) at 0.39 eV.", "The study in r²SCAN has these doubts, which the hybrid hasn't tested. With the Fermi level at the conduction-band bottom, As on Se's site and a distant vacancy of As together cost 2.3 eV less, so there this vacancy may turn into such a pair. A separate search, for the crystal's doping limits, found this defect lower in the first supercell, with a formation energy at the valence-band top of 2.05 eV at a charge of −2, though perhaps on another site. So a stable charge or a level may be missing or wrong here.", "The remaining notes are on the crystal's structure and ground state.", "The crystal lies 14 meV per atom above another structure of this formula, a measured one (COD 9011471) in space group P2_1/c, whose strongest bonds, judged by their lengths, form layers.", "At its size, the gap in r²SCAN+rVV10 is typically 20 to 40% too narrow, by our tests, and can be under half the real one."]}, "run_times": {"this_property": ["Our DFT code, r²SCAN DFPT permittivity and Born charges with their ground state (10 atoms, 108 k-points, 450-point k-mesh for the density and further k-points of its own for the field's response): 2.3 min on 16 vCPUs (AMD EPYC).", "Our DFT code, RPA@r²SCAN dielectric matrix at one q-point with its ground state (10 atoms, 3 k-points, 1,009 empty bands, 150 eV screening cutoff): 18 s on 16 vCPUs (AMD EPYC).", "Our DFT code, DD-RSH-CAM single point (10 atoms, 81 k-points): 1.9 min on 16 vCPUs (AMD EPYC).", "Our DFT code, DD-RSH-CAM's screened stand-in single point with band energies (10 atoms, 81 k-points, bands at 11 k-points): 4.8 min on 16 vCPUs (AMD EPYC).", "Our DFT code, r²SCAN single point, 2 runs (10 atoms): 6 s (40 k-points) and 14 s (160 k-points) on 4 vCPUs (AMD EPYC).", "Our DFT code, r²SCAN single point with band energies, 2 runs (10 atoms, 108 k-points): 7 s (bands at 67 k-points) and 11 s (bands at 157 k-points) on 16 vCPUs (AMD EPYC).", "Our DFT code, r²SCAN single point with band energies, 5 runs (10 atoms): from 9 s (108 k-points, bands at 10 k-points) to 18 s (108 k-points, bands at 55 k-points) on 4 vCPUs (AMD EPYC), summing to 65 s.", "Our DFT code, HSE06 single point with band energies (10 atoms, 81 k-points, bands at 13 k-points): 4.7 min on 16 vCPUs (AMD EPYC).", "Our DFT code, r²SCAN DFPT Γ-point phonons, permittivity and Born charges with their ground state (10 atoms, 108 k-points, 450-point k-mesh for the density and further k-points of its own for the field's response): 3.0 min on 16 vCPUs (AMD EPYC).", "pydefect, finite-size charge corrections, 23 runs: 2 to 3 s each on 4 vCPUs, summing to 51 s.", "Its runs, timed or not, include those on the perfect crystal, and the semilocal search for the defect's structures."]}}